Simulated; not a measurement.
{"formula": "HfZrSbP", "space_group": "P6_3mc", "property": "Mössbauer parameters", "of": {"nucleus": "121Sb"}, "method": {"name": "r²SCAN", "program": "dft", "known_error": "In our tests its isomer shifts missed 16 measured ones by 0.5 mm/s on average, and its quadrupole couplings missed 83 measured ones of various elements, three of them Sb's, by 10% in the median."}, "notes": ["The parameters are for atoms at rest. Velocities are for the γ ray of 37.13 keV. The coupling is eQVzz, for the ground level's tabulated quadrupole moment Q of −543 mb (Stone, IAEA, INDC(NDS)-0833, 2021).", "The isomer shift is against InSb, from the density at the nucleus by a straight line that is fitted to the measured shifts of 16 sites. In our tests that line put InSb itself at +0.47 mm/s, and not at zero. How well it ranks similar crystals hasn't been tested.", "Spin–orbit coupling is left out, which can move the gradients at and beside Hf and Sb. In our tests it moved some heavy elements' by next to nothing, and Bi's in Bi₂Se₃ by over half."], "values": {"sites": {"Sb": {"isomer_shift_mm_per_s": 1.44, "quadrupole_coupling_mm_per_s": 1.82, "Vzz_1e21_V_per_m2": -4.14, "asymmetry": 0, "Vzz_axis": "along c"}}}, "structure": {"cell": {"a": 3.824, "c": 13.214}, "sites": [["Hf", "2b", "1/3", "2/3", 0], ["Zr", "2b", "1/3", "2/3", 0.2946], ["Sb", "2b", "1/3", "2/3", 0.6458], ["P", "2a", 0, 0, 0.3996]], "relaxed_in": "r²SCAN", "starting_structure": "a calculated one from the Open Quantum Materials Database"}, "ground_state": {"method": "r²SCAN", "program": "dft", "energy_above_hull_meV_per_atom": 0, "magnetic_order": "none"}, "notes_on_the_results": {"notes": ["By Löwdin's projections, Sb's valence shell holds 1.52 s and 3.72 p electrons, of which the p orbital along the axis of Vzz holds 1.28 electrons, and the two across it 1.22 each on average. These counts move charge from anions to cations, so they compare only between sites with like neighbours, and to about 0.03 electron. In our tests an imbalance of under 0.2 electron followed the gradient poorly. In a few test crystals an s electron was worth about −19 mm/s of shift, and a p electron +1."]}, "run_times": {"this_property": ["r²SCAN single point with electric field gradients (8 atoms, 3,087 k-points): 22 s on 16 vCPUs (AMD EPYC).", "r²SCAN single point with electric field gradients (8 atoms, 1,445 k-points): 39 s on 4 vCPUs (AMD EPYC).", "r²SCAN single point (8 atoms, 676 k-points): 28 s on 4 vCPUs (AMD EPYC).", "Together these used 10 vCPU-minutes."]}}